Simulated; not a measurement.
{"formula": "Na2TeO3", "space_group": "P2_1/c", "property": "large polarons", "method": {"name": "r²SCAN, by Fröhlich's model and Feynman's solution of it, from the band masses, the Born charges and the vibrations at Γ", "program": "dft", "known_error": "In our tests on six simple semiconductors and halides, the electrons' coupling lay within 20% of the value that follows from measurements in five (listed by Devreese, arXiv:cond-mat/0004497) and was half of it in CuCl (whose measured phonon we took from memory), and holes, edges of d or f bands and compounds of Pb, Bi or Po weren't tested."}, "notes": ["Spin–orbit coupling is left out. Where an edge is made of the levels of Te, other than s levels, it can change that carrier's mass severalfold, and the other values change with the mass.", "Masses are in electron masses, at the polar phonons' energy from each band edge, and α is the Fröhlich coupling. The model leaves out short-range forces, which can trap a carrier whatever its α.", "Here k is in the reciprocal vectors of the cell that is given.", "The remaining notes are on the crystal's structure and ground state.", "The gap in r²SCAN is typically 20 to 30% too narrow, by our tests."], "caution": "The crystal's structure or ground state is in some doubt; see the notes after the results.", "structure": {"cell": {"a": 4.937, "b": 10.231, "c": 6.84, "beta": 91.95}, "sites": [["Na", "4e", 0.2435, 0.2468, 0.4051], ["Na", "4e", 0.2549, 0.5866, 0.8589], ["Te", "4e", 0.2387, 0.5825, 0.3327], ["O", "4e", 0.14, 0.0954, 0.1501], ["O", "4e", 0.2511, 0.0631, 0.6645], ["O", "4e", 0.2719, 0.7164, 0.145]], "relaxed_in": "r²SCAN", "starting_structure": "a measured one from the Crystallography Open Database"}, "values": {"electron_frohlich_coupling": 3.6, "electron_polaron_binding_meV": 182, "electron_polaron_mass_m_e": 3.2, "hole_frohlich_coupling": 3.25, "hole_polaron_binding_meV": 163, "hole_polaron_mass_m_e": 2.2, "mean_longitudinal_polar_phonon_meV": 48}, "ground_state": {"method": "r²SCAN", "program": "dft", "energy_above_hull_meV_per_atom": 0, "magnetic_order": "none"}, "notes_on_the_results": {"notes": ["ε∞ is 3.31 and ε₀ is 7.87, and 1/ε∞ − 1/ε₀, as a mean over directions, is 0.175. The longitudinal polar modes that screen most lie between 22 and 92 meV. One mean stands for them only roughly.", "Electrons, at a point near k = (0.5, 0.12, 0): the conductivity mass is 1.2, and α uses ⟨√m⟩² = 1.4. Summed over the polar modes, α is 3.60, and with a mean phonon of 48 meV the length √(ħ/2mω) is 7.6 Å. The polaron is bound by 182 meV, and its mass is 3.2. With the band's anisotropy, the coupling is taken to add to the polaron's mass as α = 4.07 would in a round band. By direction and band, the masses run from about 0.69 to 2.6 or more, so one mass stands for them only roughly.", "Holes, at a point near k = (0.48, 0, −0.21): the conductivity mass is 1.1, and α uses ⟨√m⟩² = 1.1. Summed over the polar modes, α is 3.25, and with a mean phonon of 48 meV the length √(ħ/2mω) is 8.5 Å. The polaron is bound by 163 meV, and its mass is 2.2.", "The remaining notes are on the crystal's structure and ground state.", "Learned potentials relaxed some other structures of this formula and put them higher, and DFT didn't calculate them, so one may still be lower."]}, "run_times": {"this_property": ["r²SCAN DFPT Γ-point phonons, permittivity and Born charges with their ground state (24 atoms, 36 k-points, further k-points of its own for the field's response): 2.6 min on 16 vCPUs (Intel Xeon).", "r²SCAN single point with band energies, 2 runs (24 atoms, 36 k-points, bands at 197 k-points): 21 to 31 s each on 16 vCPUs (Intel Xeon).", "r²SCAN single point with band energies, 2 runs (24 atoms, 36 k-points, bands at 1 k-point): 15 s each on 4 vCPUs (Intel Xeon).", "Together these used 58 vCPU-minutes."]}}